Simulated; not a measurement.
{"formula": "Mg2Pd3Pt", "space_group": "Cmmm", "property": "plasma frequency and Fermi velocity", "method": {"name": "r²SCAN", "program": "The DFT code and BoltzTraP2 26.3.1", "known_error": "In our tests on 28 metals, its plasma frequencies missed the measured ones by 13% in the median and were mostly too high, most of all in the magnets Fe and FeSn, at 1.7 and 2.6 times the measured."}, "notes": ["BoltzTraP2 interpolated the bands from 961 irreducible k-points. The sums over the Fermi surface are at 300 K, without spin–orbit coupling. The plasma frequency is Drude's, unscreened. All electrons are taken to have one mean free path λ, which isn't calculated. Correlations that make electrons heavier are left out."], "values": {"plasma_frequency_eV": 5.08, "rms_fermi_velocity_1e5_m_per_s": 6.02, "resistivity_times_mean_free_path_1e-16_ohm_m2": 12.7, "lowest_plasma_frequency_eV": 4.26, "highest_plasma_frequency_eV": 5.81, "resistivity_times_mean_free_path_along_best_axis_1e-16_ohm_m2": 10.4, "resistivity_times_mean_free_path_along_worst_axis_1e-16_ohm_m2": 18.1}, "structure": {"cell": {"a": 4.008, "b": 12.217, "c": 3.78}, "sites": [["Mg", "4i", 0, 0.3437, 0], ["Pd", "2c", 0.5, 0, 0.5], ["Pd", "4j", 0, 0.1693, 0.5], ["Pt", "2a", 0, 0, 0]], "relaxed_in": "r²SCAN", "starting_structure": "a calculated one from the Alexandria database"}, "ground_state": {"method": "r²SCAN", "program": "dft", "energy_above_hull_meV_per_atom": 28, "magnetic_order": "none"}, "notes_on_the_results": {"notes": ["The plasma frequency is 5.81 eV along a, 5.04 along c and 4.26 along b, with a root mean square of 5.08. On their own k-mesh, these sums have 0.42 states per eV and atom at the Fermi level.", "The resistivity times λ is 10.4 × 10⁻¹⁶ Ω m² along a, 11.9 along c and 18.1 along b, with a harmonic mean of 12.7."]}, "run_times": {"this_property": ["r²SCAN single point with band energies, 3 runs (6 atoms, 480 k-points): from 17 s (bands at 149 k-points) to 24 s (bands at 320 k-points) on 4 vCPUs (AMD EPYC), summing to 60 s.", "r²SCAN single point with band energies, 2 runs (6 atoms, 480 k-points): 9 s (bands at 375 k-points) and 14 s (bands at 961 k-points) on 16 vCPUs (AMD EPYC).", "BoltzTraP2, band interpolation and Boltzmann transport, 3 runs (6 atoms, 5 bands): from 10 s (149 irreducible k-points) to 11 s (961 irreducible k-points) on 4 vCPUs (AMD EPYC), summing to 32 s.", "Together these used 12 vCPU-minutes."]}}